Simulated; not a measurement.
{"formula": "Ba2P2Se6", "space_group": "R-3", "property": "refractive index and optical absorption", "method": {"name": "r²SCAN+rVV10 by independent particles, moved to HSE06's gap, without excitons, local fields, phonons or spin–orbit coupling", "program": "dft", "known_error": "In our tests on 54 crystals with direct gaps over 1.2 eV, it missed the refractive index measured below the gap by 3% on average, while Abbe numbers were about a quarter too high, and absorption near the edge was often only half the measured."}, "notes": ["Local fields, which are strong in a molecule or a molecular ion, would lower the index most along its bonds, and can halve the birefringence.", "The onsets share the error of HSE06's gap. In our tests on 150 semiconductors to which it gave 1 to 4 eV, HSE06 missed the measured gap by 0.3 eV on average, and was up to about 1 eV too narrow in ionic ones.", "The remaining notes are on the crystal's structure and ground state.", "The gap in r²SCAN+rVV10 is typically 20 to 30% too narrow, by our tests."], "structure": {"cell": {"a": 7.075, "c": 19.526}, "sites": [["Ba", "6c", 0, 0, 0.243], ["P", "6c", 0, 0, 0.4436], ["Se", "18f", 0.0066, 0.4781, 0.7471]], "relaxed_in": "r²SCAN+rVV10", "starting_structure": "a guess, made by putting other elements into another crystal's structure, and relaxing or resizing it with learned potentials"}, "values": {"refractive_index_at_long_wavelengths": 2.53, "electronic_permittivity": 6.39, "refractive_index_at_589_nm": 2.74, "refractive_index_at_589_nm_by_polarisation": {"across c": 2.87, "along c": 2.48}, "birefringence_at_long_wavelengths": 0.301, "birefringence_at_589_nm": 0.391, "abbe_number": null, "onset_of_direct_absorption_at_1_per_μm_eV": 2.49, "onset_above_band_gap_eV": 0.4, "onset_of_direct_absorption_at_10_per_μm_eV": 3.21, "direct_absorption_at_589_nm_per_μm": 0, "efficiency_of_an_ideal_solar_cell_0.5_μm_thick_by_direct_absorption_percent": 10.7}, "ground_state": {"method": "r²SCAN+rVV10", "program": "dft", "energy_above_hull_meV_per_atom": 50, "magnetic_order": "none"}, "notes_on_the_results": {"notes": ["Every transition is moved up by 0.49 eV, which makes the least direct gap 2.31 eV, as in HSE06. The band gap in HSE06 is 2.09 eV, and without phonons nothing is absorbed between the two.", "The transition across r²SCAN+rVV10's least direct gap, at Γ, is forbidden or nearly so: its Kane energy 2|p|²/m is under 0.01 eV. The first transition at that point whose mean Kane energy is 1 eV or more lies 0.33 eV higher.", "Some polarisation reaches 1 per μm at 2.46 eV, and at 2.75 eV all of them do, a spread of 0.29 eV. By axis, it is first reached at 2.46 eV across c and 2.75 eV along c.", "Up to 9 eV, the mean ε₂, smoothed by 0.1 eV, has peaks of 8.1 at 4.7 eV and 9.5 at 5.6 eV.", "The mean index rises by 0.2424 from 656 to 486 nm, for an Abbe number of 7.2, which doesn't count, since the crystal absorbs at or near those wavelengths.", "Sunlight (AM1.5G) offers 12.6 mA/cm² above the band gap of 2.09 eV, of which a film 500 nm thick on a mirror, with no reflection at its front, absorbs 6.5 by direct transitions. With only the radiative loss of a perfect absorber with that gap, a film's efficiency would be 10.7%.", "The remaining notes are on the crystal's structure and ground state.", "The crystal lies 50 meV per atom above another structure of this formula, a measured one (COD 1536191) in space group P2_1/c."]}, "run_times": {"this_property": ["HSE06 single point with band energies (10 atoms, 50 k-points, bands at 2 k-points): 23 s on 16 vCPUs (AMD EPYC).", "r²SCAN+rVV10 single point with independent-particle optics (10 atoms, 4×4×4 k-mesh, 124 bands, k·p interpolation between the k-points): 66 s on 4 vCPUs (AMD EPYC).", "r²SCAN+rVV10 single point with independent-particle optics (10 atoms, 4×4×4 k-mesh, 1 k-point for the optics, 29 empty bands): 36 s on 4 vCPUs (AMD EPYC).", "Together these used 13 vCPU-minutes."]}}